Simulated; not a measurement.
{"formula": "Ti2V2Ga", "space_group": "C2/m", "property": "relaxed structure and formation energy", "method": {"name": "r²SCAN", "program": "dft", "known_error": "On magnetic metals in our tests, it missed measured formation enthalpies by 0.08 eV per atom and volumes by 2% on average. Its competing phases and elements may have used any of our builds. Put on one zero, their energies agreed within 0.13 meV per atom in nine of ten, but about one magnetic run in fifty ended in another state."}, "notes": ["A learned potential took the relaxation's first steps, and DFT finished it. No distortion of lower symmetry was looked for, except any that an order of spins or orbitals brings, so the crystal may be unstable against one.", "The hull is built from a list of measured and predicted phases of these elements, in the same method. Most of those were relaxed by a learned potential and then loosely by DFT, which in a few left the potential's cell as it was.", "In our tests the cohesive energies of 22 transition metals missed by 0.4 eV per atom on average, and a compound carries its elements' errors in proportion.", "The states at the Fermi level are averaged over about 0.1 eV.", "The formation energy is relative to ω-Ti (lower in r²SCAN than its usual form), bcc V and α-Ga.", "Our list of phases has no other structure of this formula, so none was compared.", "r²SCAN can give a metal moments that are too large, or that the real one lacks, and can choose the wrong order."], "values": {"formation_energy_eV_per_atom": -0.187, "energy_above_hull_meV_per_atom": 89, "cohesive_energy_eV_per_atom": 4.5, "band_gap_eV": 0.0, "states_at_fermi_level_per_eV_per_atom": 0.62, "unenhanced_sommerfeld_coefficient_mJ_per_K2_per_mol_of_atoms": 1.47, "density_g_per_cm3": 5.78, "volume_Å3_per_atom": 15.36, "magnetic_order": "antiferromagnetic", "kind_of_order_is_decided_in_this_method": true, "net_moment_μB_per_formula_unit": 0.0, "dimensions_of_bonding": 3, "is_polar": false, "nearest_neighbours_Å": {"V–V": 2.52, "Ti–V": 2.63, "V–Ga": 2.75}, "neighbours": {"Ti": "6 V (3 at 2.63 to 2.66 and 3 at 3.03 to 3.04 Å), 4 Ga (2 at 2.80 and 2 at 2.98 Å) and 3 Ti (2 at 2.81 and 1 at 2.83 Å)", "V": "6 V (2 at 2.52, 2 at 2.81 and 2 at 3.13 Å), 6 Ti (3 at 2.63 to 2.66 and 3 at 3.03 to 3.04 Å) and 1 Ga at 2.75 Å", "Ga": "2 V at 2.75 Å, 8 Ti (4 at 2.80 and 4 at 2.98 Å) and 2 Ga at 2.81 Å [cuboctahedron]"}, "lowest_mixture_of_other_formulas": [{"formula": "Ti2Ga", "space_group": "P6_3/mmc", "share_of_atoms": 0.6, "formation_energy_eV_per_atom": -0.46, "structure_is_from": "the Materials Project"}, {"formula": "V", "share_of_atoms": 0.4}], "energy_above_that_mixture_meV_per_atom": 89}, "structure": {"cell": {"a": 13.072, "b": 4.194, "c": 2.807, "beta": 93.21}, "sites": [["Ti", "4i", 0.3926, 0, 0.5399], ["V", "4i", 0.2062, 0, 0.8479], ["Ga", "2a", 0, 0, 0]], "relaxed_in": "r²SCAN", "before_relaxation": {"source": "a calculated one from the Alexandria database", "space_group": "C2/m", "cell": {"a": 13.244, "b": 4.106, "c": 2.782, "beta": 91.21}, "sites": [["Ti", "4i", 0.3938, 0, 0.5211], ["V", "4i", 0.2099, 0, 0.8655], ["Ga", "2a", 0, 0, 0]]}}, "run_times": {"relaxation_and_ground_state": ["The learned potential PET-OMat, first guess at the structure, which DFT may not use (5 atoms): 10 s on 4 vCPUs (Intel Xeon).", "r²SCAN single point, 18 runs (5 atoms): from 7 s (560 k-points, light settings) to 29 s (1,152 k-points) on 4 vCPUs, summing to 5.4 min.", "r²SCAN single point, 25 runs (10 atoms, spin-polarised): from 5 s (320 k-points, light settings) to 23 s (336 k-points, light settings) on 16 vCPUs, summing to 4.5 min.", "r²SCAN relaxation, 4 runs: from 5 s (5 atoms, 480 k-points, 7 steps) to 33 s (5 atoms, 480 k-points, spin-polarised, 13 steps) on 16 vCPUs, summing to 80 s.", "r²SCAN single point with band energies (10 atoms, 576 k-points, bands at 404 k-points, spin-polarised): 39 s on 16 vCPUs (Intel Xeon).", "Together these used 2.1 vCPU-hours."]}}